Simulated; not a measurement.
{"formula": "Zr3PtGa3", "space_group": "C2/m", "property": "relaxed structure and formation energy", "method": {"name": "r²SCAN", "program": "dft", "known_error": "On alloys and other crystals with few anions or none in our tests, it missed measured formation enthalpies by 0.05 eV per atom and volumes by 1.5% on average. Its competing phases and elements may have used any of our builds. Put on one zero, their energies agreed within 0.13 meV per atom in nine of ten, but about one magnetic run in fifty ended in another state."}, "notes": ["A learned potential took the relaxation's first steps, and DFT finished it. No distortion of lower symmetry was looked for, except any that an order of spins or orbitals brings, so the crystal may be unstable against one.", "The values with spin–orbit coupling rest on a further run, with no atom moved. All the others leave it out.", "The hull is built from a list of measured and predicted phases of these elements, in the same method. Most of those were relaxed by a learned potential and then loosely by DFT, which in a few left the potential's cell as it was.", "In our tests the cohesive energies of 22 transition metals missed by 0.4 eV per atom on average, and a compound carries its elements' errors in proportion.", "The states at the Fermi level are averaged over about 0.1 eV.", "A label such as Zr1 counts that element's sites, in the structure's order.", "The formation energy is relative to ω-Zr (lower in r²SCAN than its usual form), fcc Pt and α-Ga.", "Our list of phases has no other structure of this formula, so none was compared."], "values": {"formation_energy_eV_per_atom": -0.835, "energy_above_hull_meV_per_atom": 42, "cohesive_energy_eV_per_atom": 5.3, "band_gap_eV": 0.0, "states_at_fermi_level_per_eV_per_atom": 0.47, "unenhanced_sommerfeld_coefficient_mJ_per_K2_per_mol_of_atoms": 1.12, "density_g_per_cm3": 8.65, "volume_Å3_per_atom": 18.59, "magnetic_order": "none", "formation_energy_with_spin_orbit_eV_per_atom": -0.835, "band_gap_with_spin_orbit_eV": 0.0, "states_at_fermi_level_with_spin_orbit_per_eV_per_atom": 0.48, "dimensions_of_bonding": 3, "is_polar": false, "nearest_neighbours_Å": {"Pt–Ga": 2.49, "Ga–Ga": 2.52, "Zr–Ga": 2.82}, "neighbours": {"Zr1": "6 Ga (2 at 2.82, 2 at 2.92 and 2 at 2.97 Å), 3 Pt (1 at 2.95 and 2 at 2.96 Å) and 5 Zr at 3.38 to 3.79 Å [1 more Ga at 3.41 Å]", "Zr2": "7 Ga at 2.82 to 3.04 Å and 8 Zr at 3.43 to 3.82 Å", "Zr3": "6 Ga (3 at 2.85, 1 at 2.98 and 2 at 3.03 Å), 2 Pt at 2.88 Å and 6 Zr at 3.38 to 3.61 Å", "Pt": "4 Ga (2 at 2.49, 1 at 2.56 and 1 at 2.62 Å) and 5 Zr (2 at 2.88, 1 at 2.95 and 2 at 2.96 Å)", "Ga1": "3 Pt (2 at 2.49 and 1 at 2.62 Å), 1 Ga at 2.52 Å and 5 Zr (2 at 2.92, 2 at 2.97 and 1 at 2.98 Å)", "Ga2": "2 Ga at 2.52 and 2.55 Å (96° apart) and 7 Zr at 2.82 to 3.04 Å", "Ga3": "1 Ga at 2.55 Å, 1 Pt at 2.56 Å and 7 Zr at 2.82 to 3.03 Å"}, "shortest_distances_of_other_pairs_Å": {"Pt–Pt": 3.65}, "lowest_mixture_of_other_formulas": [{"formula": "ZrGa", "space_group": "I4_1/amd", "share_of_atoms": 0.571, "formation_energy_eV_per_atom": -0.724, "structure_is_from": "the Materials Project"}, {"formula": "ZrPtGa", "space_group": "P-62c", "share_of_atoms": 0.429, "formation_energy_eV_per_atom": -1.08, "structure_is_from": "the Materials Project"}], "energy_above_that_mixture_meV_per_atom": 42}, "structure": {"cell": {"a": 10.222, "b": 4.028, "c": 13.357, "beta": 108.81}, "sites": [["Zr", "4i", 0.0179, 0, 0.3744], ["Zr", "4i", 0.1091, 0, 0.9256], ["Zr", "4i", 0.2328, 0, 0.228], ["Pt", "4i", 0.2668, 0, 0.6176], ["Ga", "4i", 0.3701, 0, 0.462], ["Ga", "4i", 0.3864, 0, 0.9257], ["Ga", "4i", 0.4898, 0, 0.7753]], "relaxed_in": "r²SCAN", "before_relaxation": {"source": "a calculated one from the Alexandria database", "space_group": "C2/m", "cell": {"a": 10.282, "b": 4.049, "c": 13.431, "beta": 108.77}, "sites": [["Zr", "4i", 0.017, 0, 0.3739], ["Zr", "4i", 0.1096, 0, 0.9259], ["Zr", "4i", 0.2324, 0, 0.2278], ["Pt", "4i", 0.2675, 0, 0.6183], ["Ga", "4i", 0.3699, 0, 0.4618], ["Ga", "4i", 0.3856, 0, 0.9258], ["Ga", "4i", 0.4917, 0, 0.7759]]}}, "notes_on_the_results": {"notes": ["No lower state came from starting with parallel or opposed spins."]}, "run_times": {"relaxation_and_ground_state": ["The learned potential PET-MAD, first guess at the structure, which DFT may not use (14 atoms): 10 s on 4 vCPUs (Intel Xeon).", "r²SCAN single point, 2 runs (14 atoms): 22 s (36 k-points, spin-polarised) and 29 s (144 k-points, light settings) on 4 vCPUs (Intel Xeon).", "r²SCAN single point, 9 runs: from 11 s (14 atoms, 144 k-points, spin-polarised, light settings) to 35 s (28 atoms, 72 k-points, spin-polarised, light settings) on 16 vCPUs (AMD EPYC), summing to 2.5 min.", "r²SCAN relaxation (14 atoms, 144 k-points, 5 steps): 16 s on 16 vCPUs (AMD EPYC).", "r²SCAN single point with band energies (14 atoms, 200 k-points, bands at 253 k-points): 25 s on 16 vCPUs (AMD EPYC).", "r²SCAN single point with density of states (14 atoms, 98 k-points, 784-point k-mesh for the density of states): 18 s on 16 vCPUs (AMD EPYC).", "r²SCAN+SOC single point with density of states (14 atoms, 98 k-points, 784-point k-mesh for the density of states): 1.7 min on 16 vCPUs (Intel Xeon).", "Together these used 86 vCPU-minutes."]}}